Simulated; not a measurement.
{"formula": "K2CaUS4", "space_group": "P2/m", "property": "effective masses", "method": {"name": "r²SCAN+rVV10 without spin–orbit coupling or phonons, as the bare bands' conductivity masses, averaged over each edge's carriers at 300 K", "program": "The DFT code and BoltzTraP2 26.3.1"}, "notes": ["A carrier's mass is the harmonic mean over directions.", "The distance to the next band is the least at one k-point, among the states within 0.1 eV of the edge.", "A density-of-states mass is that of one band with both spins which would hold as many carriers.", "The moments are held in their order, which a real crystal may have lost at 300 K. Another order, even of nearly the same energy, can halve or double a heavy mass.", "Values are capped at 50 mₑ. A heavier mass is only rough, and the interpolation's noise can make it far too light.", "In reality an actinide's 5f bands are much changed by spin–orbit coupling and by correlation, which are left out, so the figures for any edge that is made of them are only a rough guide.", "Coordinates of k are in the reciprocal axes of the conventional cell.", "The remaining notes are on the crystal's structure and ground state.", "A partly filled 5f shell has several states in r²SCAN, and a calculation can end in one that is up to 0.1 eV per atom above the lowest, with another gap and another ranking of the magnetic orders.", "The ground state's moments on uranium are the spins alone, without the orbital moments that spin–orbit coupling brings. The real moments on uranium, and their order, may be quite different, or they may vanish.", "r²SCAN puts the filled 5f levels of uranium too high and the empty ones too low, so the real gap may be much wider than r²SCAN's.", "r²SCAN+rVV10 can choose the wrong magnetic order, or give one to a crystal that really has none."], "caution": "Some of these results are doubtful; see the notes after them.", "structure": {"cell": {"a": 7.039, "b": 4.129, "c": 7.599, "beta": 107.99}, "sites": [["K", "1a", 0, 0, 0], ["K", "1e", 0.5, 0.5, 0], ["Ca", "1f", 0, 0.5, 0.5], ["U", "1g", 0.5, 0, 0.5], ["S", "2m", 0.2512, 0, 0.7039], ["S", "2n", 0.2746, 0.5, 0.2948]], "relaxed_in": "r²SCAN+rVV10", "starting_structure": "a calculated one from the Alexandria database"}, "values": {"electron_mass_mₑ": 3.1, "electron_masses_by_direction_mₑ": {"along a": 2.0, "along b": 2.3, "normal to the ab plane": "over 50"}, "electron_density_of_states_mass_mₑ": 2.8, "effective_density_of_conduction_states_at_300_K_per_cm3": 1.1e+20, "conduction_bottom_at": "zone-boundary point k = (0, 0.5, 0.5)", "distance_to_the_next_conduction_band_of_its_spin_eV": 0.15, "distance_to_the_conduction_bottom_of_the_other_spin_eV": 0.85, "hole_mass_mₑ": 2.0, "hole_masses_by_direction_mₑ": {"along b": 0.7, "at 18° from [101]": 32, "at 14° from [10−1]": "over 50"}, "hole_density_of_states_mass_mₑ": 3.0, "effective_density_of_valence_states_at_300_K_per_cm3": 1.3e+20, "valence_top_at": "Γ", "distance_to_the_next_valence_band_of_its_spin_eV": 0.39, "distance_to_the_valence_top_of_the_other_spin_eV": 1.66}, "ground_state": {"method": "r²SCAN+rVV10", "program": "dft", "energy_above_hull_meV_per_atom": 0, "magnetic_order": "ferromagnetic", "kind_of_order_is_decided_in_this_method": false}, "notes_on_the_results": {"notes": ["Electrons, whose edge lies at the zone-boundary point k = (0, 0.5, 0.5): 1.97 mₑ along a, 2.30 along b and 97 normal to the ab plane, with a harmonic mean of 3.15. Their density-of-states mass, that of one band with both spins which would hold as many carriers as all their valleys do, is 2.75 mₑ. At the edge's own wavevector, the next band of its spin lies 0.27 eV higher. Among the states within 0.1 eV of the edge, that vertical distance falls to about 0.15 eV. The other spin's edge lies about 0.85 eV higher.", "Holes, whose edge lies at Γ: 0.70 mₑ along b, 32.0 at 18° from [101] and 69 at 14° from [10−1], with a harmonic mean of 2.04. Their density-of-states mass, that of one band with both spins which would hold as many carriers as all their valleys do, is 3.04 mₑ. At the edge's own wavevector, the next band of its spin lies 0.49 eV lower. Among the states within 0.1 eV of the edge, that vertical distance falls to about 0.39 eV. The other spin's edge lies about 1.66 eV lower.", "The gap of these bands, 0.52 eV, is well under HSE06's, 2.41, so their edges may be other states than the real ones, or have other shapes.", "The remaining notes are on the crystal's structure and ground state.", "The magnetic order is undecided, since the lowest states are too close to rank with confidence."], "on_the_method": {"known_error": "We have no test on magnets or on bands as narrow as its electrons', whose masses depend strongly on the functional, and whose real carriers often hop as small polarons."}}, "run_times": {"this_property": ["r²SCAN+rVV10 single point with band energies, 5 runs (8 atoms, 200 k-points, spin-polarised): from 15 s (bands at 289 k-points) to 51 s (bands at 320 k-points) on 16 vCPUs, summing to 2.2 min.", "BoltzTraP2, band interpolation and Boltzmann transport (8 atoms, 5 bands, 577 irreducible k-points): 6 s on 4 vCPUs (AMD EPYC).", "Together these used 35 vCPU-minutes."]}}